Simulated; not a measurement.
{"formula": "Y3Mg3PdAu2", "space_group": "P-62m", "property": "orbital make-up of the electronic states", "method": {"name": "r²SCAN, with Löwdin's projections of the states", "program": "our DFT code", "known_error": "In our tests on 61 crystals, our DFT code and VASP agreed within 0.05 eV on a centre and 1 point on a share nine times in ten, but another choice of orbitals often changes a share by 10 to 60% of itself, and typically moves a centre by 0.1 eV, or by 0.3 for an early metal's d and 0.7 for a metal's p."}, "notes": ["Our DFT code projects the states on free atoms' orbitals, made orthogonal by Löwdin's method, and our own script averages over energy, so counts and shares are approximate.", "A shell's centre is the mean energy of the middle 80% of its filled states, over all its element's atoms, and its marks are the means around their 10% and 90% points. Its count includes its share of the bonds, so a formally empty shell has one too.", "Energies are from the Fermi level, and states are counted down to −12 eV, or −17 for Y 4d. A shell may have gaps between its marks, so its centre is a mean and needn't be a level. Weight in a distant band can pull a mark far out, and the centre too.", "Densities of states are of both spins, and are converged to about 5%, except beside narrow peaks and in dips. Those at the Fermi level are averaged over about 0.1 eV, so beside a steep edge they take in its tail.", "The d shell of Y is wide enough to take in part of the neighbours' states, so its weight in the filled states and at the Fermi level can be too high.", "These states are calculated without spin–orbit coupling, which would split Au 5d."], "caution": "Some of these results are doubtful; see the notes after them.", "structure": {"cell": {"a": 7.555, "c": 4.068}, "sites": [["Y", "3f", 0.4105, 0, 0], ["Mg", "3g", 0.7594, 0, 0.5], ["Pd", "1a", 0, 0, 0], ["Au", "2d", "1/3", "2/3", 0.5]], "relaxed_in": "r²SCAN", "starting_structure": "a calculated one from the Open Quantum Materials Database"}, "values": {"filled_shells": {"Y 4d": {"electrons_per_atom": 2.3, "centre_eV": -2.02, "lower_mark_eV": -5.3, "upper_mark_eV": -0.2}, "Pd 4d": {"electrons_per_atom": 9.6, "centre_eV": -3.34, "lower_mark_eV": -3.8, "upper_mark_eV": -2.7}, "Au 5d": {"electrons_per_atom": 9.6, "centre_eV": -5.21, "lower_mark_eV": -5.5, "upper_mark_eV": -4.7}}, "states_at_the_fermi_level_per_eV_per_atom": 0.81, "mean_states_per_eV_per_atom_in_ranges_from_the_fermi_level": {"−1.5 to 0 eV": 0.5, "−0.3 to 0 eV": 0.89, "0 to 0.3 eV": 0.9, "0 to 1.5 eV": 0.58}, "shares_at_the_fermi_level_percent": {"Y 4d": 55, "Pd 4d": 2, "Au 5d": 2, "the rest": 41}, "states_at_the_fermi_level_per_eV_per_atom_of_its_element": {"Y 4d": 1.33, "Pd 4d": 0.16, "Au 5d": 0.067}}, "ground_state": {"method": "r²SCAN", "program": "our DFT code", "energy_above_hull_meV_per_atom": 1, "magnetic_order": "none"}, "notes_on_the_results": {"notes": ["Within 1.5 eV of the Fermi level the density of states, per eV and atom and averaged over about 0.1 eV, is highest (0.94) at −0.15 eV. It stays above half of that from −0.42 to +1.08 eV. Within 1.5 eV of the Fermi level it is lowest (0.25) at −1.20 eV.", "The rest of the states lies in shells that aren't named, such as most elements' outer s, or in no orbital, as between the atoms. At the Fermi level it is so large that the named shells are a poor description. Most metals' empty p shells aren't projected on, so their neighbours' counts and shares take in part of that weight."]}, "run_times": {"this_property": ["Our DFT code, r²SCAN single point with density of states (9 atoms, 324 k-points, 1,600-point k-mesh for the density of states): 23 s on 16 vCPUs (AMD EPYC)."]}}